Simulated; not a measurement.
{"formula": "TaW4Mo3", "space_group": "Pmmm", "property": "orbital make-up of the electronic states", "method": {"name": "r²SCAN, with Löwdin's projections of the states", "program": "our DFT code", "known_error": "In our tests on 61 crystals, our DFT code and VASP agreed within 0.05 eV on a centre and 1 point on a share nine times in ten, but another choice of orbitals often changes a share by 10 to 60% of itself, and typically moves a centre by 0.1 eV, or by 0.3 for an early metal's d and 0.7 for a metal's p."}, "notes": ["Our DFT code projects the states on free atoms' orbitals, made orthogonal by Löwdin's method, and our own script averages over energy, so counts and shares are approximate.", "A shell's centre is the mean energy of the middle 80% of its filled states, over all its element's atoms, and its marks are the means around their 10% and 90% points. Its count includes its share of the bonds, so a formally empty shell has one too.", "Energies are from the Fermi level, and states are counted down to −17 eV. A shell may have gaps between its marks, so its centre is a mean and needn't be a level. Weight in a distant band can pull a mark far out, and the centre too.", "Densities of states are of both spins, and are converged to about 5%, except beside narrow peaks and in dips. Those at the Fermi level are averaged over about 0.1 eV, so beside a steep edge they take in its tail.", "The rest of the states lies in shells that aren't named, such as most elements' outer s, or in no orbital, as between the atoms. Most metals' empty p shells aren't projected on, so their neighbours' counts and shares take in part of that weight.", "These states are calculated without spin–orbit coupling, which would split Ta 5d and W 5d."], "values": {"filled_shells": {"Ta 5d": {"electrons_per_atom": 4.0, "centre_eV": -2.68, "lower_mark_eV": -4.9, "upper_mark_eV": -0.9}, "W 5d": {"electrons_per_atom": 4.9, "centre_eV": -2.87, "lower_mark_eV": -4.9, "upper_mark_eV": -1.1}, "Mo 4d": {"electrons_per_atom": 5.2, "centre_eV": -2.97, "lower_mark_eV": -5.1, "upper_mark_eV": -1.2}}, "states_at_the_fermi_level_per_eV_per_atom": 0.39, "mean_states_per_eV_per_atom_in_ranges_from_the_fermi_level": {"−1.5 to 0 eV": 0.65, "−0.3 to 0 eV": 0.38, "0 to 0.3 eV": 0.46, "0 to 1.5 eV": 0.67}, "shares_at_the_fermi_level_percent": {"W 5d": 40, "Mo 4d": 33, "Ta 5d": 9, "the rest": 18}, "states_at_the_fermi_level_per_eV_per_atom_of_its_element": {"Ta 5d": 0.29, "W 5d": 0.31, "Mo 4d": 0.34}}, "structure": {"cell": {"a": 3.174, "b": 4.489, "c": 8.992}, "sites": [["Ta", "1a", 0, 0, 0], ["W", "1f", 0.5, 0.5, 0], ["W", "1h", 0.5, 0.5, 0.5], ["W", "2s", 0.5, 0, 0.255], ["Mo", "1c", 0, 0, 0.5], ["Mo", "2r", 0, 0.5, 0.2519]], "relaxed_in": "r²SCAN", "starting_structure": "a calculated one from the Alexandria database"}, "ground_state": {"method": "r²SCAN", "program": "our DFT code", "energy_above_hull_meV_per_atom": 28, "magnetic_order": "none"}, "notes_on_the_results": {"notes": ["Within 1.5 eV of the Fermi level the density of states, per eV and atom and averaged over about 0.1 eV, is highest (1.37) at the lower end of that range. Within 1.5 eV of the Fermi level it is lowest (0.36) at −0.30 eV."]}, "run_times": {"this_property": ["Our DFT code, r²SCAN single point with density of states (8 atoms, 352 k-points, 2,520-point k-mesh for the density of states): 22 s on 16 vCPUs (AMD EPYC)."]}}